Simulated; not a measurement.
{"formula": "Sr3Cr2NbO9", "space_group": "P-3m1", "property": "dielectric response", "method": {"name": "PBEsol+U (U = 2.8 eV on Cr) perturbation theory, at 0 K, in its magnetic order and averaged over that order's domains", "program": "dft", "known_error": "In our tests of PBEsol on magnetic insulators, nearly all with a U, the electronic permittivity was typically 17% above the measured one (17 crystals, whose mean errors ran from 5 to 40%), and the static one typically 15% off, mostly too high, and at worst by about 43% (19, many measured at room temperature)."}, "notes": ["The remaining notes are on the crystal's structure and ground state.", "r²SCAN+U can choose the wrong magnetic order, or give one to a crystal that really has none."], "caution": "Some of these results are doubtful; see the notes after them.", "values": {"static_permittivity": null, "electronic_permittivity": null, "ionic_permittivity": null, "refractive_index": null, "principal_refractive_indices": null, "birefringence": null, "reflectance_below_the_gap": null, "electronic_polarisability_Å3_per_formula_unit": null, "static_permittivity_tensor": null, "electronic_permittivity_tensor": null, "born_charges_e": null, "infrared_active_frequencies_cm-1": null, "permittivity_that_each_adds": null, "other_optical_frequencies_cm-1": null, "highest_polar_longitudinal_frequency_cm-1": null}, "structure": {"cell": {"a": 5.513, "c": 6.769}, "sites": [["Sr", "1a", 0, 0, 0], ["Sr", "2d", "1/3", "2/3", 0.322], ["Cr", "2d", "1/3", "2/3", 0.8425], ["Nb", "1b", 0, 0, 0.5], ["O", "3e", 0.5, 0, 0], ["O", "6i", 0.1683, 0.8317, 0.669]], "relaxed_in": "r²SCAN+U (U = 1 eV on Cr)", "starting_structure": "a calculated one from the Alexandria database"}, "ground_state": {"method": "r²SCAN+U", "program": "dft", "energy_above_hull_meV_per_atom": 17, "magnetic_order": "antiferromagnetic"}, "notes_on_the_results": {"notes": ["In r²SCAN+U the gap is under 0.3 eV, so the crystal was relaxed again in PBEsol+U, with a U of 2.8 eV on Cr. These results are for that crystal, and the structure that is given is the one from which it began. The new cell is 1.3% smaller, and its gap on the k-mesh is 0.19 eV.", "The numbers that follow are only as calculated, and are too unsure to count as results. In PBEsol+U the least direct gap is only 0.28 eV, under our limit of 0.3 eV, below which the response to a field may not be converged.", "Electronic permittivity ε∞, with the ions held: 14.52 in the plane of a and b and 14.63 along c, with a mean of 14.56. Well below the gap and above the vibrations, the mean gives a refractive index of 3.815, and the birefringence is 0.015, with the higher index for a field along c. The least direct gap is only 0.28 eV in PBEsol+U, whose gaps are usually too narrow, so the electronic permittivity and the figures that grow with it may be too large. In our tests r²SCAN's ε∞ was 7% above measurement in GaAs, but 29% in Cu₂O, whose band edge has d states.", "Born charges in e, as means over directions: Sr1 +2.34 (principal values +1.79, +2.61 and +2.61), Sr2 +2.72, Cr +2.94 (principal values +0.30, +4.26 and +4.26), Nb +10.45 (principal values +8.57, +8.57 and +14.22), O1 −0.77 (principal values −3.37, −1.54 and +2.60), O2 −3.63 (principal values −7.47, −1.73 and −1.70).", "The static permittivity is too unsure to count as a result. A vibration at Γ is imaginary, at 340i cm⁻¹, so in PBEsol+U the crystal would distort, unless zero-point motion or heat holds it. The ions' response holds only at a minimum. Moving the atoms along the vibration at 340i cm⁻¹ would lower the space group to P3m1. From the electrons and the real vibrations alone, the static permittivity would be 36.7 in the plane of a and b and 42.6 along c, with a mean of 38.7. That leaves out a polar vibration that came out imaginary or at zero, so a real crystal's value may be far higher for a field along that vibration's dipole.", "Optical vibrations at Γ, without the longitudinal shift, run from 340i to 831 cm⁻¹, and number 42. The lowest optical vibration's kinetic energy is 82% O and 15% Cr, and the highest one's 98% O. With the field that a long polar wave brings, the polar vibrations reach 743 cm⁻¹ at most, so the highest frequency is still the 831 of one that isn't polar.", "By site, the lowest vibration's kinetic energy is 72% O1, 15% Cr and 11% O2.", "The remaining notes are on the crystal's structure and ground state.", "The pattern of the opposed spins is in doubt, since the order that was lowest in rougher runs seems to lack a change of structure by which the ground state gained.", "In its magnetic order, a distortion strains the crystal by up to 1.0% and shifts atoms by up to 0.05 Å, which is averaged out in the structure that is given.", "In our tests on oxides of tetravalent or pentavalent Cr, so narrow a gap in r²SCAN with a U was typically a quarter of HSE06's. So it may be several times too narrow, though the only one that we could set against measurement was too wide."]}, "run_times": {"this_property": ["PBEsol+U single point, 7 runs (30 atoms, spin-polarised): from 14 s (36 k-points) to 69 s (144 k-points) on 16 vCPUs, summing to 3.3 min.", "PBEsol+U search for the lowest filling of the orbitals (30 atoms, 8 k-points, spin-polarised, light settings): 3.6 min on 4 vCPUs (AMD EPYC).", "PBEsol+U relaxation, 2 runs (30 atoms, spin-polarised): 49 s (120 k-points, 2 steps) and 85 s (64 k-points, 8 steps) on 16 vCPUs (Intel Xeon).", "PBEsol+U single point with band energies, 3 runs (30 atoms, 120 k-points, spin-polarised): from 67 s (bands at 60 k-points) to 2.2 min (bands at 218 k-points) on 16 vCPUs (Intel Xeon), summing to 4.5 min.", "PBEsol+U DFPT Γ-point phonons, permittivity and Born charges with their ground state (30 atoms, 120 k-points, spin-polarised): 4.2 h on 32 vCPUs (Intel Xeon).", "Together these used 136 vCPU-hours."]}}